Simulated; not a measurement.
{"material": "amorphous SiO₂/largely crystalline HfO₂ with an oxide layer of 50% Ce and 50% In", "family": "dipole layers between amorphous silica and largely crystalline hafnia", "design": {"dopant": "Ce", "codopant": "In", "share": 50}, "added_cations_1e14_per_cm2": {"Ce": 3.63, "In": 3.63}, "method": "Learned potentials made this structure. NEP89 quenched the two films, and PET-MAD relaxed them, and then, with every mass set to 25 u, melted the middle of the stack at 5000 K, held it at 3200 K for 4.5 ps, cooled it to 1400 K in 9 ps and then to 100 K, and relaxed it. r²SCAN at 500 eV (PAW, Γ point, dipole correction) then relaxed it for up to 12 steps, towards 0.12 eV/Å. Atoms tagged 0 stayed where the potentials put them, and those tagged 2 moved as one body. The undoped stacks' and crystalline oxides' values were calculated beforehand in the DFT code, with the same PAW files. A threshold shift is the vacuum step of a blank, which is the same stack with a layer of HfO₂, less this stack's.", "check_against_measurements": "This method missed its check: for six elements, differences between mean shifts were 0.32 V off, where 0.25 was allowed and predicting no change gives 0.44. That supports a large change's direction, and not its size. The other quantities are unchecked. No measured shift was compared for Ce. No measured shift was compared for In.", "limits": "There is no silicon channel, gate metal or fixed charge, and the layer was put at the interface by hand. The potentials have no explicit long-range electrostatics. PET-MAD's energies favour large dipoles more than r²SCAN's do, so it probably exaggerates differences between layers. The slab's free faces can set its gap. The melt's height is fixed by an assumed volume for each oxide, which the added thickness mostly repeats.", "note": "This is one small glass. Its step scatters from glass to glass by 0.6 to 1.2 V, depending on the layer, so only the mean of many is a prediction. A state's shares are as the DFT code divides it among the atoms, and another division would give other shares.", "zero_of_the_shifts": "The blank only adds HfO₂ to HfO₂, which should shift nothing, yet its vacuum step lies 0.26 ± 0.05 V from that of the stack with no layer, for an unknown cause. So the zero of these shifts is unsure by about that much, and those from the blank were mostly more negative than the measured ones.", "threshold_shift_of_all_cells_V": {"mean": -0.339, "standard_error": 0.061, "cells": 121, "mean_from_the_stack_with_no_layer": -0.083}, "r2SCAN": {"vacuum_step_hafnia_less_silica_eV": 0.066, "slab_gap_eV": 0.499, "highest_filled_state_shares": {"O": 0.95, "Si": 0.0, "Hf": 0.05, "Ce": 0.0, "In": 0.0}, "lowest_empty_state_shares": {"O": 0.04, "Si": 0.0, "Hf": 0.0, "Ce": 0.96, "In": 0.0}, "threshold_shift_V": -1.356, "largest_force_left_eV_per_angstrom": 0.332, "dopants": {"Ce": {"effective_coordination_number": 4.72, "oxygen_bond_angstrom": 2.204, "share_of_its_oxygens_on_Si": 0.53, "share_of_its_oxygens_on_Hf": 0.47}, "In": {"effective_coordination_number": 4.43, "oxygen_bond_angstrom": 2.097, "share_of_its_oxygens_on_Si": 0.39, "share_of_its_oxygens_on_Hf": 0.56}}, "Si_O_Si_bridges": 38, "oxygens_on_one_Si": 20, "O_O_bonds": 0}, "structure_from_the_learned_potentials": {"cell_angstrom": [10.5, 10.5, 29.0], "elements": "O O O Si O Si Si Si Si O O O Si O O Si O O Si O Si O O Si O Si O Si O Si O O O O O Si O O Si O Si O O O O O O Si O O O O O O O Si O Si Si Si Si O Si O O O O O Si O O O O Hf O Hf Hf O O O O O O O O O Hf Hf O O O Hf O Hf O O O O Hf O Hf O O O Hf O Hf Hf O O O O Hf Hf Hf O Hf Hf O Hf O O O Hf Hf Hf O O O Hf O Hf O O O O O O O O Hf O O O O Ce O O O Ce In O O O O Ce Ce In In O O O In O O O", "tags": "1010011110010111110000110000100011111101010100100001000111101011010101002212212212222111212111222221221121112122122111121111221212211121211112221111111111111111111111", "positions_angstrom": [[2.608, 5.498, 10.224], [8.64, 5.703, 7.405], [2.438, 9.848, 8.87], [5.654, 4.928, 6.595], [6.681, 10.021, 8.704], [5.422, 1.828, 9.158], [10.374, 3.448, 11.369], [3.356, 6.556, 11.262], [1.592, 4.785, 9.145], [6.353, 4.644, 8.041], [8.553, 8.902, 7.287], [1.044, 2.58, 12.055], [1.719, 0.686, 8.386], [6.727, 8.09, 20.246], [4.839, 6.058, 11.581], [10.323, 9.393, 10.709], [5.312, 0.502, 13.388], [0.748, 10.419, 11.538], [2.967, 1.622, 5.817], [2.766, 3.223, 5.506], [8.082, 9.222, 8.784], [2.188, 3.916, 7.875], [7.855, 7.777, 9.52], [1.696, 1.252, 11.403], [8.873, 7.211, 5.258], [7.969, 4.474, 8.252], [9.904, 9.843, 5.246], [2.728, 4.519, 6.459], [7.386, 9.29, 13.897], [0.227, 0.651, 5.787], [0.451, 7.987, 6.627], [4.494, 1.259, 5.323], [6.941, 2.116, 9.804], [9.362, 10.0, 9.535], [8.171, 4.676, 9.809], [2.314, 8.329, 9.215], [1.631, 1.528, 9.771], [6.613, 8.068, 16.06], [8.563, 2.838, 5.864], [3.031, 1.086, 12.29], [8.208, 5.837, 5.834], [4.584, 0.682, 9.893], [2.876, 1.287, 7.411], [7.456, 0.527, 11.87], [8.455, 3.114, 7.478], [5.592, 3.574, 5.73], [0.219, 7.379, 13.505], [9.53, 8.482, 6.073], [0.432, 0.506, 7.402], [6.58, 5.996, 5.787], [1.726, 0.815, 5.125], [0.855, 8.222, 9.969], [4.114, 5.325, 6.721], [0.811, 6.047, 8.414], [7.326, 1.817, 5.448], [7.562, 6.783, 16.374], [5.858, 8.857, 11.962], [3.727, 0.566, 13.709], [5.096, 8.4, 16.453], [1.43, 6.865, 7.162], [6.53, 10.115, 12.841], [1.761, 5.754, 6.01], [7.636, 2.01, 11.282], [0.412, 4.025, 9.918], [8.563, 4.352, 5.178], [4.704, 3.234, 9.624], [5.712, 1.647, 7.562], [3.543, 7.941, 10.247], [5.797, 2.002, 5.991], [6.856, 3.149, 12.137], [2.737, 7.598, 7.792], [9.898, 2.016, 5.483], [8.087, 2.993, 22.062], [9.561, 9.992, 23.446], [9.573, 1.107, 16.235], [9.562, 2.992, 23.447], [1.723, 8.242, 22.343], [8.052, 9.867, 18.703], [0.356, 4.74, 23.814], [2.836, 6.492, 22.059], [7.03, 6.069, 17.716], [5.557, 6.494, 21.865], [8.415, 1.243, 23.875], [3.164, 4.742, 23.873], [8.085, 6.495, 22.063], [4.572, 2.776, 18.546], [0.19, 6.3, 19.841], [9.844, 9.67, 19.9], [0.356, 8.243, 23.817], [4.93, 9.953, 16.256], [5.556, 9.992, 21.866], [2.352, 10.122, 19.081], [1.437, 6.355, 15.596], [3.167, 6.636, 17.465], [0.31, 2.991, 21.859], [5.605, 1.242, 23.822], [2.839, 2.992, 22.058], [8.416, 8.244, 23.875], [4.31, 2.991, 23.449], [0.321, 9.946, 18.171], [6.974, 1.243, 22.35], [3.163, 1.243, 23.872], [2.638, 6.994, 12.589], [2.905, 9.697, 13.996], [6.975, 4.743, 22.349], [9.125, 7.25, 16.334], [1.111, 4.333, 16.513], [8.459, 1.126, 17.828], [0.307, 9.991, 21.86], [6.627, 4.73, 20.168], [0.308, 6.493, 21.86], [8.417, 4.745, 23.874], [2.018, 7.888, 14.32], [6.972, 8.244, 22.352], [1.726, 4.74, 22.343], [9.726, 4.575, 15.847], [0.302, 8.067, 17.223], [4.458, 1.186, 17.023], [6.489, 1.554, 17.508], [4.307, 9.992, 23.45], [4.333, 10.482, 18.854], [1.536, 4.646, 20.268], [1.092, 6.206, 18.038], [6.461, 2.931, 19.294], [1.724, 1.242, 22.343], [9.561, 6.493, 23.446], [1.382, 8.5, 20.236], [5.605, 4.741, 23.819], [1.731, 1.138, 20.219], [4.308, 6.491, 23.449], [5.56, 2.991, 21.865], [5.944, 6.452, 19.402], [9.628, 7.792, 19.043], [3.62, 1.465, 15.072], [3.163, 8.242, 23.871], [1.251, 2.858, 15.241], [0.356, 1.243, 23.814], [9.576, 1.16, 19.696], [9.43, 4.876, 19.98], [6.796, 1.29, 20.273], [10.244, 3.08, 19.788], [2.835, 9.992, 22.059], [8.084, 9.993, 22.062], [5.604, 8.242, 23.824], [2.308, 8.43, 17.718], [1.089, 0.857, 15.736], [7.405, 6.046, 14.877], [3.958, 7.491, 15.656], [0.917, 3.222, 18.175], [9.217, 6.548, 10.736], [6.116, 9.926, 19.613], [9.405, 8.466, 11.617], [4.924, 7.814, 17.98], [8.379, 3.004, 18.603], [2.481, 0.902, 17.441], [6.016, 4.479, 10.742], [9.746, 5.837, 14.319], [2.982, 3.878, 19.054], [5.332, 9.335, 10.064], [3.053, 4.644, 17.005], [4.032, 5.809, 19.163], [9.197, 2.367, 11.131], [6.806, 7.412, 13.39], [7.598, 6.168, 11.991], [0.792, 9.096, 15.534], [10.014, 4.766, 12.205]]}, "structure_after_r2SCAN": {"cell_angstrom": [10.5, 10.5, 29.0], "elements": "O O O Si O Si Si Si Si O O O Si O O Si O O Si O Si O O Si O Si O Si O Si O O O O O Si O O Si O Si O O O O O O Si O O O O O O O Si O Si Si Si Si O Si O O O O O Si O O O O Hf O Hf Hf O O O O O O O O O Hf Hf O O O Hf O Hf O O O O Hf O Hf O O O Hf O Hf Hf O O O O Hf Hf Hf O Hf Hf O Hf O O O Hf Hf Hf O O O Hf O Hf O O O O O O O O Hf O O O O Ce O O O Ce In O O O O Ce Ce In In O O O In O O O", "tags": "1010011110010111110000110000100011111101010100100001000111101011010101002212212212222111212111222221221121112122122111121111221212211121211112221111111111111111111111", "positions_angstrom": [[2.574, 5.304, 10.208], [8.64, 5.703, 7.405], [2.401, 9.824, 8.897], [5.654, 4.928, 6.595], [6.681, 10.021, 8.704], [5.388, 1.834, 9.151], [10.208, 3.275, 11.251], [3.144, 6.422, 11.276], [1.501, 4.719, 9.124], [6.353, 4.644, 8.041], [8.553, 8.902, 7.287], [0.984, 2.581, 11.958], [1.719, 0.686, 8.386], [5.68, 7.301, 20.028], [4.611, 5.987, 11.825], [10.239, 9.444, 10.63], [4.83, -0.092, 13.557], [0.646, 10.455, 11.448], [2.967, 1.622, 5.817], [2.766, 3.223, 5.506], [8.082, 9.222, 8.784], [2.188, 3.916, 7.875], [7.933, 7.781, 9.539], [1.632, 1.234, 11.362], [8.873, 7.211, 5.258], [7.969, 4.474, 8.252], [9.904, 9.843, 5.246], [2.728, 4.519, 6.459], [6.973, 8.8, 13.825], [0.227, 0.651, 5.787], [0.451, 7.987, 6.627], [4.494, 1.259, 5.323], [6.848, 2.016, 9.92], [9.307, 10.09, 9.475], [8.126, 4.664, 9.818], [2.221, 8.295, 9.221], [1.635, 1.552, 9.739], [5.55, 7.31, 15.596], [8.563, 2.838, 5.864], [2.882, 0.869, 12.283], [8.208, 5.837, 5.834], [4.479, 0.71, 9.822], [2.876, 1.287, 7.411], [7.084, 0.446, 12.107], [8.455, 3.114, 7.478], [5.592, 3.574, 5.73], [-0.495, 6.793, 13.12], [9.53, 8.482, 6.073], [0.432, 0.506, 7.402], [6.58, 5.996, 5.787], [1.726, 0.815, 5.125], [0.725, 8.236, 9.911], [4.114, 5.325, 6.721], [0.811, 6.047, 8.414], [7.326, 1.817, 5.448], [6.575, 6.079, 16.059], [5.606, 8.717, 11.766], [3.205, 0.085, 13.715], [4.114, 7.745, 16.201], [1.43, 6.865, 7.162], [6.176, 9.815, 12.89], [1.761, 5.754, 6.01], [7.508, 1.842, 11.408], [0.281, 3.943, 9.834], [8.563, 4.352, 5.178], [4.726, 3.269, 9.619], [5.712, 1.647, 7.562], [3.372, 7.803, 10.284], [5.797, 2.002, 5.991], [6.883, 3.112, 12.216], [2.737, 7.598, 7.792], [9.898, 2.016, 5.483], [6.977, 2.218, 21.86], [8.451, 9.218, 23.244], [8.537, 0.483, 16.053], [8.453, 2.218, 23.244], [0.614, 7.467, 22.141], [7.014, 9.105, 18.487], [-0.753, 3.966, 23.612], [1.727, 5.717, 21.856], [6.036, 5.392, 17.4], [4.448, 5.719, 21.662], [7.306, 0.469, 23.673], [2.055, 3.968, 23.67], [6.975, 5.721, 21.86], [3.536, 2.087, 18.413], [-0.836, 5.578, 19.617], [8.807, 8.905, 19.667], [-0.754, 7.468, 23.615], [4.023, 9.302, 16.116], [4.447, 9.218, 21.663], [1.312, 9.399, 18.891], [0.466, 5.884, 15.418], [2.164, 5.954, 17.189], [-0.8, 2.217, 21.656], [4.495, 0.467, 23.619], [1.729, 2.218, 21.856], [7.306, 7.47, 23.673], [3.201, 2.216, 23.246], [-0.696, 9.21, 17.929], [5.864, 0.469, 22.148], [2.054, 0.468, 23.67], [2.123, 6.748, 12.429], [2.197, 9.29, 13.819], [5.866, 3.969, 22.146], [8.105, 6.653, 16.047], [0.113, 3.631, 16.312], [7.426, 0.392, 17.656], [-0.802, 9.216, 21.657], [5.573, 4.008, 19.944], [-0.802, 5.718, 21.658], [7.307, 3.97, 23.672], [1.198, 7.441, 14.126], [5.862, 7.469, 22.15], [0.616, 3.966, 22.141], [8.79, 3.97, 15.6], [-0.67, 7.342, 16.968], [3.479, 0.521, 16.937], [5.475, 0.87, 17.395], [3.198, 9.217, 23.247], [3.293, 9.729, 18.719], [0.472, 3.875, 20.047], [0.1, 5.466, 17.809], [5.43, 2.171, 19.168], [0.615, 0.468, 22.14], [8.451, 5.718, 23.244], [0.278, 7.735, 20.022], [4.496, 3.967, 23.617], [0.637, 0.391, 20.01], [3.199, 5.716, 23.247], [4.45, 2.217, 21.662], [4.944, 5.703, 19.128], [8.625, 7.04, 18.739], [2.976, 1.001, 15.032], [2.053, 7.468, 23.668], [0.324, 2.181, 15.018], [-0.754, 0.469, 23.612], [8.561, 0.394, 19.456], [8.416, 4.147, 19.747], [5.769, 0.497, 20.085], [9.217, 2.339, 19.574], [1.726, 9.218, 21.857], [6.975, 9.219, 21.86], [4.494, 7.468, 23.622], [1.317, 7.717, 17.54], [0.043, 0.211, 15.6], [6.515, 5.365, 14.56], [2.931, 6.912, 15.402], [-0.126, 2.481, 17.908], [9.179, 6.625, 10.986], [5.086, 9.151, 19.425], [9.321, 8.644, 11.633], [3.981, 7.082, 17.68], [7.348, 2.256, 18.47], [1.487, 0.166, 17.248], [6.033, 4.435, 10.817], [8.826, 5.274, 14.103], [1.961, 3.234, 18.832], [5.206, 9.358, 9.927], [2.059, 3.959, 16.75], [3.004, 5.139, 18.908], [9.095, 2.083, 11.146], [5.993, 7.041, 13.275], [7.365, 6.045, 12.011], [-0.113, 8.496, 15.295], [9.672, 4.492, 12.113]]}, "run_times": ["melt and quench of 2 cells with the learned potential PET-MAD, 64 runs (166 atoms): 2,064 to 6,425 s each on 4 vCPUs (AMD EPYC, Intel Xeon).", "r²SCAN relaxation, 127 runs (166 atoms): 439 to 4,465 s each on 16 vCPUs (AMD EPYC, Intel Xeon).", "HSE06 single point, 4 runs (166 atoms): 802 to 1,595 s each on 16 vCPUs (AMD EPYC, Intel Xeon).", "r²SCAN relaxation, with no result as it passed its time limit: 21,604 s on 16 vCPUs (AMD EPYC)."]}